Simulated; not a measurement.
{"series": "Guests making the same hops into vacancies of amorphous Ru₅₀Ti₅₀, in which only the guest changes", "guest": "Ir", "host": "amorphous Ru₅₀Ti₅₀", "what": "One Ir atom on a site of Ru or Ti, hopping into a vacancy of that site's element beside it. A real glass needn't diffuse by vacancies, which can close up, above all when it's warm.", "method": "Plane-wave PAW DFT in our DFT code, in neutral cells at the host's own lattice, with a Gaussian smearing of 0.1 eV and no vibrational terms. r²SCAN relaxed the atoms to about 0.025 eV/Å, and ran climbing-image elastic bands to 0.06, at the one k-point (¼, ¼, ¼) and without the program's default test that a top has only one unstable direction. Its energies are single points with a search for lower electronic states, on a shifted 2×2×2 mesh, with a smooth cutoff centred on 570 eV, and are extrapolated to no smearing. PBEsol and RPBE have the same structures, scaled to the host's volume in that functional, with no relaxation or search of their own, so a very low barrier can come out negative. They start from r²SCAN's state, or for a foreign guest from V to Ni afresh, with a moment on it.", "search": "The learned potential PET-MAD-S 1.6 tried 24 random vacancies, each with up to three of its nearest like atoms. 20 stayed open at both ends of a hop with a barrier, and each took its easiest such hop. r²SCAN ran 12 of them for the host's own atom, and these are among those that it confirmed. So they aren't a fair sample of all its sites, and probably favour that atom over a guest. A guest starts from that atom's band. The potential also relaxed three bowed paths for it, and r²SCAN ran the lowest that went another way, if that was about as low. Other neighbours' hops, and the vacancy's way back round the guest, weren't tried.", "definitions": "The substitution energy is that of exchanging a host atom for the guest, with both elements as reservoirs. It and the binding count from any lower state to which the host relaxed once its atom was put back (host_settled_by_eV). A vacancy's formation energy is against its own element too. The binding is positive where the guest makes the vacancy cheaper to form. The barrier is the path's top over its start. The activation over the host's own atom is the guest's barrier, less that atom's on the same hop and less the binding. An element's reference is its crystal, relaxed in each functional: face-centred cubic Ir; hexagonal close-packed Ru; hexagonal close-packed Ti. A rate is (kT/h) exp(−barrier/kT), with that prefactor assumed, for a guest that is already at the start. It ignores the hop back, and so is no rate of diffusion. Neighbours lie within 0.45 Å of the sum of the two covalent radii. Charges and volumes are Bader's, and are null where the program warned of unstable basins at or beside the guest, and for Be, whose charges proved erratic. Moments are Hirshfeld's, and in a host that is otherwise no magnet a small one on the cell alone may be an artefact. atoms_near lists those within 3.6 Å of the guest, by their x, y and z from it in Å. band is at the one k-point, and gives each image's distance of the guest from its start in Å, and its energy in eV. Of the other bands, an unfinished one was usually stopped as too high, so its top is no saddle, and one to no well ends under 0.05 eV below its top. band's_warnings are the program's own codes. estimated_change_at_a_relaxed_volume_eV comes from the pressures and the bulk modulus, and isn't included in any value.", "lab_check": "This missed its check. In 14 cases in glasses of metals alone, changes between guests in the main method's mean activation over the host's own atom were set against those in measured activation energies of diffusion (Hahn et al., 1987; Dörner and Mehrer, 1991; Sharma et al., 1994; Faupel et al., 2003). They were off by a mean of 0.28 eV, or 99% of their measured size, and 3 of the 6 over 0.3 eV had the right sign. No barrier, binding, substitution energy or vacancy's energy was checked by itself.", "known_errors": "Sites differ, and one guest's barriers in one host scatter by a median 60% of their mean. A missed path leaves a barrier too high. Twice as many bowed paths from another seed moved 48 barriers by a mean of 0.000 eV (0.0% of their mean size). Going from the one k-point to the mesh moved 1309 barriers of voids and vacancies by a mean of 0.05 eV (5% of their mean size), and a 3×3×3 mesh then moved 16 voids' barriers by a mean of 0.02 eV (1% of their mean size). VASP's r²SCAN, on the same structures, differed from 23 barriers by a mean of 0.005 eV (0.5% of their mean size). The test of a top's order left 13 voids' barriers unchanged, 12 of them in metallic glasses. Three more, in trial cells of nitrides, gave no comparison, as the repeat found a lower start. No larger cell was tried.", "the_host": {"cells": "3 periodic cells with no surface, chosen from four or five for a low energy and no strong Bragg peak, though so small a cell can be partly ordered or demixed. Learned potentials quenched them from the melt (NEP89, under 1 GPa, at about 100 K/ps; PET-MAD-S 1.6 at about 100 and 2000 K/ps). The learned PET-MAD-S 1.6 annealed each briefly and kept whichever of 510 or more local disturbances, swaps of unlike atoms among them, lowered it, and r²SCAN relaxed it to about zero stress. Such a glass can still settle further, and a deposited film can be more porous, less pure or crystalline.", "atoms_in_a_cell": {"Ru": 50, "Ti": 50}, "in_r²SCAN_without_spin": {"density_g_cm3": 8.17, "one_cell's_rough_bulk_modulus_GPa": 200, "states_at_the_Fermi_level_per_eV_and_atom": 0.7, "mean_Bader_charges_e": {"Ru": -1.29, "Ti": 1.29}}}, "over_the_hops": {"on_Ru_sites": {"substitution_energy_eV": {"count": 3, "mean": {"r²SCAN": -0.69, "PBEsol": -0.63, "RPBE": -0.63}, "r²SCAN's_range": [-0.74, -0.66], "r²SCAN's_standard_error": 0.02, "methods'_agreement_beyond_0.05_eV": {"on_each_member's_sign": {"agree": 3, "disagree": 0}, "on_each_pair's_order": {"agree": 1, "disagree": 0, "too_close_to_tell": 2}}}, "binding_to_the_vacancy_eV": {"count": 3, "mean": {"r²SCAN": 0.16, "PBEsol": 0.15, "RPBE": 0.14}, "r²SCAN's_range": [0.06, 0.33], "r²SCAN's_standard_error": 0.09, "methods'_agreement_beyond_0.05_eV": {"on_each_member's_sign": {"agree": 2, "disagree": 0, "too_close_to_tell": 1}, "on_each_pair's_order": {"agree": 2, "disagree": 0, "too_close_to_tell": 1}}}, "barrier_eV": {"count": 3, "mean": {"r²SCAN": 0.7, "PBEsol": 0.68, "RPBE": 0.66}, "r²SCAN's_range": [0.31, 1.1], "r²SCAN's_standard_error": 0.23, "methods'_agreement_beyond_0.05_eV": {"on_each_member's_sign": {"agree": 3, "disagree": 0}, "on_each_pair's_order": {"agree": 3, "disagree": 0}}}, "activation_over_the_host's_own_atom_eV": {"count": 3, "mean": {"PBEsol": -0.16, "RPBE": -0.15}, "r²SCAN's_range": [0.06], "r²SCAN's_standard_error": 0.17, "methods'_agreement_beyond_0.05_eV": {"on_each_member's_sign": {"agree": 3, "disagree": 0}, "on_each_pair's_order": {"agree": 3, "disagree": 0}}}}, "on_Ti_sites": {"substitution_energy_eV": {"count": 1, "mean": {"r²SCAN": 0.28, "PBEsol": 0.27, "RPBE": 0.21}, "methods'_agreement_beyond_0.05_eV": {"on_each_member's_sign": {"agree": 1, "disagree": 0}}}, "binding_to_the_vacancy_eV": {"count": 1, "mean": {"r²SCAN": 0.11, "PBEsol": 0.04, "RPBE": 0.05}, "methods'_agreement_beyond_0.05_eV": {"on_each_member's_sign": {"agree": 0, "disagree": 0, "too_close_to_tell": 1}}}, "barrier_eV": {"count": 1, "mean": {"r²SCAN": 1.53, "PBEsol": 1.48, "RPBE": 1.35}, "methods'_agreement_beyond_0.05_eV": {"on_each_member's_sign": {"agree": 1, "disagree": 0}}}, "activation_over_the_host's_own_atom_eV": {"count": 1, "mean": {"PBEsol": 0.5, "RPBE": 0.39}, "methods'_agreement_beyond_0.05_eV": {"on_each_member's_sign": {"agree": 1, "disagree": 0}}}}}, "hops": [{"hop": 1, "cell": 1, "between_sites_of": "Ru", "barrier_eV": {"r²SCAN": 1.1, "PBEsol": 1.12, "RPBE": 1.03}, "end_over_start_eV": {"r²SCAN": 0.58, "PBEsol": 0.62, "RPBE": 0.58}, "substitution_energy_eV": {"r²SCAN": -0.66, "PBEsol": -0.61, "RPBE": -0.61}, "binding_to_the_vacancy_eV": {"r²SCAN": 0.33, "PBEsol": 0.31, "RPBE": 0.28}, "activation_over_the_host's_own_atom_eV": {"r²SCAN": 0.06, "PBEsol": 0.07, "RPBE": 0.07}, "barrier_of_the_host's_own_atom_eV": {"r²SCAN": 0.7, "RPBE": 0.68}, "vacancy's_formation_energy_with_no_guest_eV": {"r²SCAN": 1.43, "PBEsol": 1.34, "RPBE": 1.22}, "log10_of_the_hop's_rate_per_s": {"100 °C": {"r²SCAN": -1.9, "PBEsol": -2.2, "RPBE": -1.1, "spread": 1.1}, "400 °C": {"r²SCAN": 4.9, "PBEsol": 4.8, "RPBE": 5.4, "spread": 0.6}}, "in_r²SCAN": {"with_no_vacancy": {"distance_from_the_site_Å": 0.1, "neighbours": {"Ru": {"count": 5, "shortest_Å": 2.65, "mean_Å": 2.96}, "Ti": {"count": 8, "shortest_Å": 2.5, "mean_Å": 2.78}}, "charge_e": -1.81, "volume_Å³": 23.1, "moment_μB": 0.0}, "at_the_start": {"neighbours": {"Ru": {"count": 2, "shortest_Å": 2.62, "mean_Å": 2.7}, "Ti": {"count": 9, "shortest_Å": 2.57, "mean_Å": 2.83}}, "charge_e": -2.09, "volume_Å³": 26.0, "moment_μB": 0.0, "atoms_near": "Ti -2.29 -0.95 -0.67; Ru 1.69 -1.95 -0.44; Ti -1.64 -0.36 2.08; Ti -0.78 1.25 -2.26; Ti 0.53 1.59 2.15; Ru 2.65 0.60 0.56; Ti -0.08 -1.70 -2.32; Ti 0.70 2.81 -0.28; Ti 2.22 0.16 -1.93; Ti -2.27 1.92 0.58; Ti -0.46 -3.01 0.49"}, "at_the_top": {"neighbours": {"Ru": {"count": 4, "shortest_Å": 2.63, "mean_Å": 2.97}, "Ti": {"count": 6, "shortest_Å": 2.43, "mean_Å": 2.85}}, "charge_e": -1.67, "volume_Å³": 25.6, "moment_μB": 0.0, "atoms_near": "Ti -1.95 0.38 1.40; Ti 0.44 2.14 1.35; Ti -2.12 -0.36 -1.44; Ru 1.66 -1.41 -1.47; Ti -0.43 -2.66 -0.46; Ru 2.62 1.16 -0.35; Ru 1.24 -2.31 1.73; Ru -1.58 -1.94 2.03; Ru 2.43 0.26 2.30; Ti 0.19 -0.56 3.32; Ti -2.28 2.49 -0.28; Ti -0.05 -1.18 -3.26; Ti 3.24 -1.27 0.62"}, "moving_most_across_the_top": "the guest", "at_the_end": {"neighbours": {"Ru": {"count": 5, "shortest_Å": 2.63, "mean_Å": 2.79}, "Ti": {"count": 6, "shortest_Å": 2.45, "mean_Å": 2.71}}, "charge_e": -1.59, "volume_Å³": 22.9, "moment_μB": 0.0}, "jump_Å": 1.79, "neighbours_left_behind": 5, "other_atoms_that_moved_over_1_Å": [], "band": [[0.0, 0.0], [0.2, 0.15], [0.6, 0.71], [1.1, 1.06], [1.5, 0.89], [1.7, 0.67], [1.8, 0.58]], "moved_with_spin": false, "rise_in_the_cell's_pressure_from_start_to_top_GPa": 0.3, "estimated_change_at_a_relaxed_volume_eV": {"barrier": 0.01}}}, {"hop": 2, "cell": 1, "between_sites_of": "Ru", "barrier_eV": {"r²SCAN": 0.71, "PBEsol": 0.65, "RPBE": 0.63}, "end_over_start_eV": {"r²SCAN": 0.29, "PBEsol": 0.31, "RPBE": 0.27}, "substitution_energy_eV": {"r²SCAN": -0.74, "PBEsol": -0.67, "RPBE": -0.67}, "binding_to_the_vacancy_eV": {"r²SCAN": 0.06, "PBEsol": 0.04, "RPBE": 0.05}, "activation_over_the_host's_own_atom_eV": {"r²SCAN": -0.1, "PBEsol": -0.08, "RPBE": -0.08}, "barrier_of_the_host's_own_atom_eV": {"r²SCAN": 0.74, "PBEsol": 0.69, "RPBE": 0.67}, "vacancy's_formation_energy_with_no_guest_eV": {"r²SCAN": 1.45, "PBEsol": 1.38, "RPBE": 1.3}, "log10_of_the_hop's_rate_per_s": {"100 °C": {"r²SCAN": 3.4, "PBEsol": 4.1, "RPBE": 4.3, "spread": 0.9}, "400 °C": {"r²SCAN": 7.9, "PBEsol": 8.3, "RPBE": 8.4, "spread": 0.5}}, "in_r²SCAN": {"with_no_vacancy": {"distance_from_the_site_Å": 0.0, "neighbours": {"Ru": {"count": 4, "shortest_Å": 2.65, "mean_Å": 2.86}, "Ti": {"count": 7, "shortest_Å": 2.59, "mean_Å": 2.66}}, "charge_e": -1.77, "volume_Å³": 22.6, "moment_μB": 0.0}, "at_the_start": {"neighbours": {"Ru": {"count": 3, "shortest_Å": 2.74, "mean_Å": 3.01}, "Ti": {"count": 7, "shortest_Å": 2.54, "mean_Å": 2.66}}, "charge_e": -2.04, "volume_Å³": 25.7, "moment_μB": 0.0, "atoms_near": "Ti -1.12 2.15 0.76; Ti -2.18 -0.62 1.22; Ti 2.57 0.40 0.39; Ti 0.83 1.65 -1.88; Ti 0.79 -1.66 1.94; Ti 0.60 -2.41 -1.05; Ru -0.51 -0.54 -2.64; Ti -2.38 0.29 -1.50; Ru -1.96 -2.18 -0.74; Ru 2.22 -0.75 -2.26; Ru 1.93 2.77 0.25; Ti -0.56 0.79 3.34"}, "at_the_top": {"neighbours": {"Ru": {"count": 1, "shortest_Å": 2.94, "mean_Å": 2.94}, "Ti": {"count": 9, "shortest_Å": 2.4, "mean_Å": 2.83}}, "charge_e": -2.07, "volume_Å³": 26.9, "moment_μB": 0.0, "atoms_near": "Ti -1.55 1.81 0.25; Ti 2.50 -0.23 -0.42; Ti 0.59 -2.16 1.37; Ti -2.27 -1.20 0.54; Ti 0.63 1.11 -2.44; Ti -0.77 0.26 2.74; Ru 1.85 2.25 -0.41; Ti 0.30 -2.69 -1.55; Ti 0.78 2.55 1.85; Ti -2.51 -0.21 -2.08; Ru -0.68 -1.05 -3.22"}, "moving_most_across_the_top": "the guest", "at_the_end": {"neighbours": {"Ru": {"count": 3, "shortest_Å": 2.81, "mean_Å": 2.92}, "Ti": {"count": 8, "shortest_Å": 2.46, "mean_Å": 2.76}}, "charge_e": -2.08, "volume_Å³": 26.0, "moment_μB": 0.0}, "jump_Å": 2.34, "neighbours_left_behind": 6, "other_atoms_that_moved_over_1_Å": [], "band": [[0.0, 0.0], [0.3, 0.3], [0.8, 0.67], [1.3, 0.56], [1.7, 0.55], [2.1, 0.44], [2.3, 0.31]], "moved_with_spin": false, "rise_in_the_cell's_pressure_from_start_to_top_GPa": -0.04, "estimated_change_at_a_relaxed_volume_eV": {"barrier": 0.0}}}, {"hop": 3, "cell": 2, "between_sites_of": "Ru", "barrier_eV": {"r²SCAN": 0.31, "PBEsol": 0.27, "RPBE": 0.31}, "end_over_start_eV": {"r²SCAN": -0.29, "PBEsol": -0.3, "RPBE": -0.27}, "substitution_energy_eV": {"r²SCAN": -0.67, "PBEsol": -0.62, "RPBE": -0.61}, "binding_to_the_vacancy_eV": {"r²SCAN": 0.09, "PBEsol": 0.09, "RPBE": 0.09}, "activation_over_the_host's_own_atom_eV": {"PBEsol": -0.48, "RPBE": -0.43}, "vacancy's_formation_energy_with_no_guest_eV": {"PBEsol": 1.84, "RPBE": 1.68}, "log10_of_the_hop's_rate_per_s": {"100 °C": {"r²SCAN": 8.8, "PBEsol": 9.3, "RPBE": 8.7, "spread": 0.6}, "400 °C": {"r²SCAN": 10.9, "PBEsol": 11.1, "RPBE": 10.8, "spread": 0.3}}, "in_r²SCAN": {"with_no_vacancy": {"distance_from_the_site_Å": 0.0, "neighbours": {"Ru": {"count": 8, "shortest_Å": 2.59, "mean_Å": 2.81}, "Ti": {"count": 4, "shortest_Å": 2.45, "mean_Å": 2.66}}, "charge_e": -1.18, "volume_Å³": 19.6, "moment_μB": 0.0}, "at_the_start": {"neighbours": {"Ru": {"count": 7, "shortest_Å": 2.57, "mean_Å": 2.82}, "Ti": {"count": 4, "shortest_Å": 2.52, "mean_Å": 2.6}}, "charge_e": -1.21, "volume_Å³": 20.6, "moment_μB": 0.0, "cell's_moment_μB": 0.9, "atoms_near": "Ti 1.03 0.24 2.28; Ru -2.44 -0.81 0.13; Ti 0.70 2.47 0.17; Ti 1.79 -1.85 -0.22; Ru 0.61 1.43 -2.20; Ti -1.52 -0.07 -2.24; Ru -1.51 1.11 2.04; Ru -0.56 -2.76 -0.09; Ru 2.75 0.78 -0.08; Ru -1.17 -1.51 2.33; Ru 0.63 -1.53 -2.56"}, "at_the_top": {"neighbours": {"Ru": {"count": 5, "shortest_Å": 2.63, "mean_Å": 2.8}, "Ti": {"count": 7, "shortest_Å": 2.48, "mean_Å": 2.85}}, "charge_e": -1.57, "volume_Å³": 22.6, "moment_μB": 0.0, "atoms_near": "Ti 1.61 1.86 -0.30; Ru -1.79 -1.93 0.03; Ti -0.55 -1.19 -2.29; Ru -1.56 -0.09 2.13; Ti 1.64 -0.41 2.16; Ti 1.92 -1.92 -0.41; Ru 0.03 -2.19 1.75; Ti -1.54 2.23 0.88; Ru 1.36 0.49 -2.49; Ti -3.02 0.06 -0.48; Ru 0.63 2.16 2.09; Ru 3.39 -0.01 -0.27; Ti -1.56 1.82 -2.48"}, "moving_most_across_the_top": "the guest", "at_the_end": {"neighbours": {"Ru": {"count": 6, "shortest_Å": 2.73, "mean_Å": 2.87}, "Ti": {"count": 6, "shortest_Å": 2.52, "mean_Å": 2.73}}, "charge_e": -1.48, "volume_Å³": 22.4, "moment_μB": 0.0}, "jump_Å": 2.41, "neighbours_left_behind": 6, "other_atoms_that_moved_over_1_Å": [], "band": [[0.0, 0.0], [0.1, -0.03], [0.3, 0.02], [0.8, 0.19], [1.3, 0.27], [1.9, -0.03], [2.3, -0.36], [2.4, -0.17], [2.4, -0.27], [2.4, -0.38]], "band's_warnings": ["neb_end_point"], "moved_with_spin": false, "rise_in_the_cell's_pressure_from_start_to_top_GPa": -0.24, "estimated_change_at_a_relaxed_volume_eV": {"barrier": -0.01}}}, {"hop": 4, "cell": 3, "between_sites_of": "Ti", "barrier_eV": {"r²SCAN": 1.53, "PBEsol": 1.48, "RPBE": 1.35}, "end_over_start_eV": {"r²SCAN": 0.25, "PBEsol": 0.26, "RPBE": 0.2}, "substitution_energy_eV": {"r²SCAN": 0.28, "PBEsol": 0.27, "RPBE": 0.21}, "binding_to_the_vacancy_eV": {"r²SCAN": 0.11, "PBEsol": 0.04, "RPBE": 0.05}, "activation_over_the_host's_own_atom_eV": {"r²SCAN": 0.4, "PBEsol": 0.5, "RPBE": 0.39}, "vacancy's_formation_energy_with_no_guest_eV": {"r²SCAN": 2.28, "PBEsol": 2.26, "RPBE": 2.06}, "log10_of_the_hop's_rate_per_s": {"100 °C": {"r²SCAN": -7.8, "PBEsol": -7.1, "RPBE": -5.4, "spread": 2.4}, "400 °C": {"r²SCAN": 1.7, "PBEsol": 2.1, "RPBE": 3.0, "spread": 1.3}}, "in_r²SCAN": {"with_no_vacancy": {"distance_from_the_site_Å": 0.2, "neighbours": {"Ru": {"count": 7, "shortest_Å": 2.58, "mean_Å": 2.73}, "Ti": {"count": 5, "shortest_Å": 2.47, "mean_Å": 2.85}}, "charge_e": -1.15, "volume_Å³": 19.7, "moment_μB": 0.0}, "at_the_start": {"neighbours": {"Ru": {"count": 7, "shortest_Å": 2.57, "mean_Å": 2.72}, "Ti": {"count": 4, "shortest_Å": 2.47, "mean_Å": 2.81}}, "charge_e": -1.1, "volume_Å³": 20.2, "moment_μB": 0.0, "atoms_near": "Ti -1.86 -1.47 -0.67; Ru 2.47 -0.66 0.27; Ru -0.56 2.36 -0.88; Ti 0.60 0.60 2.53; Ru 0.55 -2.59 -0.47; Ru 1.72 2.00 0.83; Ru 1.86 1.22 -1.65; Ru -1.96 -0.48 1.92; Ru -0.36 -0.04 -2.86; Ti -2.65 1.39 0.40; Ti 0.94 -2.13 2.04; Ti 2.32 -0.96 -2.55"}, "at_the_top": {"neighbours": {"Ru": {"count": 6, "shortest_Å": 2.47, "mean_Å": 2.84}, "Ti": {"count": 3, "shortest_Å": 2.51, "mean_Å": 2.55}}, "charge_e": -1.09, "volume_Å³": 21.1, "moment_μB": 0.0}, "moving_most_across_the_top": "the guest", "at_the_end": {"neighbours": {"Ru": {"count": 7, "shortest_Å": 2.61, "mean_Å": 2.67}, "Ti": {"count": 4, "shortest_Å": 2.55, "mean_Å": 2.67}}, "charge_e": -1.13, "volume_Å³": 18.9, "moment_μB": 0.0}, "jump_Å": 3.04, "neighbours_left_behind": 6, "other_atoms_that_moved_over_1_Å": [], "band": [[0.0, 0.0], [0.0, 0.13], [0.1, 0.31], [0.4, 0.38], [0.9, 1.23], [1.5, 1.6], [2.2, 1.18], [2.7, 0.65], [3.0, 0.3], [3.0, 0.15]], "moved_with_spin": false, "rise_in_the_cell's_pressure_from_start_to_top_GPa": 0.29, "estimated_change_at_a_relaxed_volume_eV": {"barrier": 0.02}}}], "run_times": ["r²SCAN relaxations and elastic bands in our DFT code, for a hop into a vacancy, 8 runs (99 atoms): 21 to 46 s each on one H200.", "searches for lower electronic states, and single points in r²SCAN, PBEsol and RPBE, in our DFT code, 11 runs (99 to 100 atoms): 1,030 to 4,519 s each on 16 vCPUs (AMD EPYC, Intel Xeon).", "a search for paths on the learned potential PET-MAD-S 1.6, 4 runs (99 atoms): 573 to 727 s each on 4 vCPUs (AMD EPYC).", "searches for lower electronic states, and single points in r²SCAN, PBEsol and RPBE, in our DFT code, 4 runs (99 atoms): 114 to 133 s each on one H200.", "r²SCAN relaxations in our DFT code, of a guest on the host's site, 4 runs (100 atoms): 231 to 354 s each on 8 vCPUs (AMD EPYC, Intel Xeon).", "r²SCAN relaxation of an element's crystal in our DFT code, 3 runs (1 to 2 atoms): 9 to 26 s each on 8 vCPUs (AMD EPYC).", "PBEsol relaxation of an element's crystal in our DFT code, 3 runs (1 to 2 atoms): 7 to 22 s each on 8 vCPUs (AMD EPYC, Intel Xeon).", "RPBE relaxation of an element's crystal in our DFT code, 3 runs (1 to 2 atoms): 7 to 23 s each on 8 vCPUs (AMD EPYC)."]}